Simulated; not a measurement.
{"formula": "AgCu2PS4", "space_group": "Pmn2_1", "property": "point defect", "of": {"defect": "Cl on S's site", "site": ["S", "4b", 0.2204, 0.6624, 0.6334]}, "method": {"name": "r²SCAN supercell at one k-point, searched from several starting structures in PBEsol, corrected for its size, and set against HSE06's band edges", "program": "VASP 6.6.1, with our DFT code for the band edges and the permittivity, and pydefect 0.10.1 for the correction", "known_error": "Twenty donors' levels were 0.15 eV from measured ones on average, but the seven deeper than 0.1 eV were 0.4 off and the worst 1.4; formation energies were 0.5 eV off for Schottky and Frenkel pairs, nearly all in halides, and a like calculation of neutral oxygen vacancies was 0.8 eV off."}, "notes": ["Charges from +1 to −1 were calculated, in a supercell of 64 atoms whose images lie 11.6 Å apart. There, at one mean-value k-point, away from Γ, VASP relaxed twelve defect structures with PBEsol, and then, with r²SCAN, the best at each charge that the defect held. A relaxation stops, often at its first step in the second functional, once it is predicted to gain under 4 meV more in the first or 8 meV in the second, and that gain is counted. One that runs out of steps may have up to 50 meV left. The size correction (after Kumagai and Oba) uses a static permittivity of 9.3 to 9.8 by axis. Of three sites it is on the one that is lowest at a charge of +1, by 0.05 and 0.23 eV in PBEsol. Its other charges were started only there, and on another site its levels may differ.", "Cl₂ is taken as no richer than at 1000 K and 1 bar, and all else is at 0 K.", "The remaining notes are on the crystal's structure and ground state.", "r²SCAN puts Cu's and Ag's filled d levels too high, so such a compound's gap is typically 0.6 to 1.1 eV too narrow, and can close."], "caution": "Some of these results are doubtful; see the notes after them.", "values": {"host_band_gap_eV": 2.42, "stable_charges": [1, 0, -1], "transition_levels": [{"charges": "+1/0", "above_valence_band_eV": 0.96, "below_conduction_band_eV": 1.46}, {"charges": "0/-1", "above_valence_band_eV": 1.11, "below_conduction_band_eV": 1.32}], "formation_energy_with_fermi_level_at_valence_band_top_eV": {"+1": 0.4, "0": 1.36, "-1": 2.47}, "formation_energy_with_fermi_level_in_mid_gap_eV": 1.26, "growth_for_these_energies": {"favours_the_defect": "most", "chemical_potentials_from_elements_at_0_K_eV": {"Cl": -1.2, "S": -0.42}, "in_equilibrium_with": ["Cl₂ gas at 1000 K and 1 bar", "solid Cu₃PS₄ from the Materials Project", "solid Cu₂P₇ from the Materials Project", "solid Ag₅PS₄Cl₂ from the Materials Project"]}, "unpaired_electrons": {"+1": 0, "0": 1, "-1": 0}, "capture_of_a_carrier": {"charge_before": 0, "captures": "electron", "zero_phonon_line_eV": 1.31, "relaxation_energy_eV": 0.58, "mean_phonon_energy_meV": 30, "huang_rhys_factor": null, "classical_barrier_to_nonradiative_capture_eV": 0.24, "emission_peak_if_radiative_eV": 0.74, "emission_width_at_300_K_eV": 0.43}}, "structure": {"cell": {"a": 7.634, "b": 6.267, "c": 6.176}, "sites": [["Ag", "2a", 0, 0.1481, 0], ["Cu", "4b", 0.2486, 0.3189, 0.501], ["P", "2a", 0, 0.813, 0.5087], ["S", "2a", 0, 0.1344, 0.5936], ["S", "2a", 0, 0.7789, 0.1741], ["S", "4b", 0.2204, 0.6624, 0.6334]], "relaxed_in": "r²SCAN", "starting_structure": "a calculated one from the Materials Project"}, "ground_state": {"method": "r²SCAN", "program": "our DFT code", "energy_above_hull_meV_per_atom": 0, "magnetic_order": "none"}, "notes_on_the_results": {"notes": ["Aligned by the mean electrostatic potential, HSE06's valence-band top lies 0.68 eV below r²SCAN's, and its conduction-band bottom 0.20 eV above r²SCAN's, whose gap is 1.53 eV with the supercell's settings. Unless it is said below, a deep level stays put while those edges move, so its depth changes by that edge's shift.", "At a charge of +1, it has 1 P at 2.10 Å and 1 Cu at 2.77 Å, where S had 1 P at 2.08 Å, 2 Cu at 2.29 to 2.31 Å and 1 Ag at 2.58 Å. At a charge of 0, with one unpaired electron and 41% of the atoms' spin on one P and one Cl, it has 2 Cu at 2.33 to 2.42 Å, 1 Ag at 2.67 Å and 1 P at 2.83 Å, where S had 1 P at 2.08 Å, 2 Cu at 2.29 to 2.31 Å and 1 Ag at 2.58 Å, and lies 0.5 Å off the site. At a charge of −1, it has 2 Cu at 2.32 to 2.37 Å and 1 Ag at 2.62 Å, where S had 1 P at 2.08 Å, 2 Cu at 2.29 to 2.31 Å and 1 Ag at 2.58 Å, and one P atom has moved 1.4 Å away from the defect's site.", "At a charge of 0 the defect can capture an electron from the conduction-band bottom, which frees 1.31 eV. The atoms then move, by 8.8 amu^½ Å in mass-weighted distance, and give 0.58 eV to phonons, so the emission peaks at 0.74 eV. Of that relaxation, 0.04 eV is the correction for the cell's size, mostly for the ions' polarisation beyond it. The motion and its forces are only those within the cell. By the forces that set off that motion, the phonons' mean energy is 30 meV, and so the Huang–Rhys factor is 19. That makes the band 0.31 eV wide at half its height in the cold, and 0.43 eV at 300 K. The two states' parabolas cross 0.24 eV up, which is the classical barrier to capture without light. Any error in HSE06's gap passes into these energies. Stiff modes rule the phonons' mean energy, and far softer ones the atoms' motion, so that Huang–Rhys factor can't be trusted. In our tests in GaN, this method's emission peaks were 0.15 to 0.9 eV too low.", "The charge 0 is stable by only 0.07 eV, which is within this method's error, so it may not be stable at all. Only the nearest neighbours are listed, so longer bonds may be left out. HSE06 often makes so wide a gap too narrow, by a few tenths of an eV or, in the widest, by over 2 eV, so levels may lie further from one edge or both than is given, and one just inside the true gap may be missed. The edges' error also passes into the formation energies of charged states, and of those with a shallow or localised carrier."]}, "run_times": {"this_property": ["Our DFT code, r²SCAN single point (16 atoms, 36 k-points): 14 s on 4 vCPUs (AMD EPYC).", "Our DFT code, HSE06 single point with band energies (16 atoms, 36 k-points, bands at 4 k-points): 96 s on 16 vCPUs (AMD EPYC).", "Our DFT code, r²SCAN single point with band energies (16 atoms, 64 k-points, bands at 4 k-points): 18 s on 4 vCPUs (AMD EPYC).", "Our DFT code, r²SCAN DFPT Γ-point phonons, permittivity and Born charges with their ground state (16 atoms, 54 k-points, 54-point k-mesh for the density and further k-points of its own for the field's response): 81 s on 16 vCPUs (AMD EPYC).", "pydefect, finite-size charge corrections, 16 runs: 2 s each on 4 vCPUs (Intel Xeon), summing to 32 s.", "Its runs, timed or not, include those on the perfect crystal, and any on an element, but not those behind its hull of competing phases."]}}